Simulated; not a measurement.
{"formula": "CrTi2Se6", "space_group": "C2/m", "property": "magnetocrystalline anisotropy and orbital moments", "method": {"name": "r²SCAN with spin–orbit coupling, in the projected form, by second variation, summed by tetrahedra", "program": "dft", "known_error": "On 20 ferromagnetic metals in our tests, given their measured structures and orders, it had the measured easy direction for 16 and the anisotropy constant within a factor of two for 10, but another order can reverse its sign. r²SCAN has no unique form for spins that can tilt. On 60 random magnets with small cells, in the DFT code but with smearing, older PAW data and coarser k-meshes, the spin–orbit part in its multicollinear form, which we trust less, differed from the projected form's by a median of 21%, and had the other sign for 6. In the projected form, second variation came within 10% of self-consistent runs for 56 of the 58 of those that had both."}, "notes": ["The anisotropy is for 0 K, and includes the dipolar energy. We haven't tested the orbital moments against measurements.", "An element's sites are numbered as they come in the structure.", "The remaining notes are on the crystal's structure and ground state.", "Without a U, r²SCAN+rVV10 can turn an insulating sulfide or selenide with moments into a metal, as r²SCAN did GaV₄S₈ in our tests, though most such metals had no gap in HSE06 either.", "r²SCAN+rVV10 can give a metal moments that are too large, or that the real one lacks, and can choose the wrong order."], "caution": "Some of these results are doubtful; see the notes after them.", "values": {"anisotropy_constant_MJ_per_m3": 0.096, "anisotropy_energy_meV_per_magnetic_atom": 0.12, "easy_axis": "b", "hard_axis": "[1 0 −0.30]", "direction_is_clear_of_the_k_point_error": false, "spin_magnetisation_T": 0.15, "orbital_moments_μB": {"spins along b": {"Cr": 0.005, "Se1": 0.002, "Se2": 0.005, "Se3": 0.006}, "spins along [0.20 0 1]": {"Cr": 0.007, "Se1": 0.003, "Se2": 0.002, "Se3": 0.006}}}, "structure": {"cell": {"a": 16.072, "b": 3.523, "c": 7.413, "beta": 109.03}, "sites": [["Cr", "2a", 0, 0, 0], ["Ti", "4i", 0.3378, 0, 0.6732], ["Se", "4i", 0.1646, 0, 0.0827], ["Se", "4i", 0.168, 0, 0.5794], ["Se", "4i", 0.5009, 0, 0.7582]], "relaxed_in": "r²SCAN+rVV10", "starting_structure": "a calculated one from the Alexandria database"}, "ground_state": {"method": "r²SCAN+rVV10", "program": "dft", "energy_above_hull_meV_per_atom": 19, "magnetic_order": "ferromagnetic", "kind_of_order_is_decided_in_this_method": false}, "notes_on_the_results": {"notes": ["Spin–orbit coupling is added to the collinear state by second variation. In r²SCAN the spin moments within atomic spheres are Cr 2.68, Ti 0.05, Se1 −0.06, Se2 −0.04, Se3 −0.09 μB.", "The easiest direction comes out as b. Spins along [0.20 0 1] cost 0.118 meV per magnetic atom more, and along [1 0 −0.30], the hardest, 0.383. The barrier between the first two is K = 0.096 MJ/m³, to within about 0.085 from the k-points and how they are summed. K is too near its error, so which direction is easier isn't settled.", "In meV per magnetic atom, the energy along [0.20 0 1] less that along b is made of +0.125 from spin–orbit coupling in second variation with smearing, −0.035 from removing the smearing and +0.028 from the dipolar fields between the atoms (without a sample's shape). Half the change in each element's spin–orbit energy is Cr +0.034, Ti +0.007, Se +0.083. That splits what two elements cause together equally between them, and would add up to the first part if second order were exact.", "Orbital moments are means over a site's atoms, projected on orthogonalised (Löwdin) atomic orbitals, in second variation, and positive where parallel to the atom's spin.", "The anisotropy field 2|K|/M would be 1.62 T and the hardness 2.34, but no field, magnetic hardness or energy product is given as a value, since K's sign isn't settled.", "The dipolar part is summed over the spin density of the run without spin–orbit coupling. It leaves out each atom's field on itself, taking an atom to be all the points that lie nearest to it. With touching spheres as the atoms, it would be +0.027 meV per magnetic atom, in place of +0.028.", "In its projected form, r²SCAN sees the spin density only along the direction that is being tested, so a tilt of the spins away from that direction has no exchange field.", "The finest k-mesh has 6,075 points. The directions' energies are summed on it by tetrahedra, which have no smearing but converge more slowly with the k-mesh. The density, the spin and orbital moments and the elements' shares have a Gaussian smearing of 0.1 eV. The PAW data and the cutoff, of 528 eV, are the defaults of the DFT code.", "The remaining notes are on the crystal's structure and ground state.", "The magnetic order is undecided, since the lowest states are too close to rank with confidence."]}, "run_times": {"this_property": ["r²SCAN single point (9 atoms, 225 k-points, spin-polarised): 66 s on 8 vCPUs (Intel Xeon).", "NumPy and SciPy, dipolar sum over the spin density: 20 s on 8 vCPUs (Intel Xeon).", "r²SCAN single point with force-theorem magnetic anisotropy, continued from the converged state, 2 runs (9 atoms, 225 k-points, spin-polarised): 5.3 min (1,800-point k-mesh for the non-self-consistent bands) and 11 min (6,075-point k-mesh for the non-self-consistent bands) on 8 vCPUs (Intel Xeon).", "Together these used 2.4 vCPU-hours."]}}